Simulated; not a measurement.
{"formula": "RbPdRhF6", "space_group": "Imma", "property": "refractive index and optical absorption", "method": {"name": "r²SCAN by independent particles, moved to HSE06's gap, without excitons, local fields, phonons or spin–orbit coupling", "program": "dft", "known_error": "We have no test on magnets, and in our tests on 54 other crystals with direct gaps over 1.2 eV, it missed the refractive index measured below the gap by 3% on average."}, "notes": ["The onsets share the error of HSE06's gap. In our one test on a magnet of a 4d or 5d metal HSE06's gap was about 2 eV wider than the measured one, and in 44 magnetic insulators of 3d metals it missed by 0.7 eV on average.", "The remaining notes are on the crystal's structure and ground state.", "r²SCAN can choose the wrong magnetic order, or give one to a crystal that really has none."], "caution": "Some of these results are doubtful; see the notes after them.", "structure": {"cell": {"a": 7.474, "b": 7.463, "c": 10.558}, "sites": [["Rb", "4e", 0, 0.25, 0.6246], ["Pd", "4c", 0.25, 0.25, 0.25], ["Rh", "4a", 0, 0, 0], ["F", "4e", 0, 0.25, 0.3482], ["F", "4e", 0, 0.25, 0.9365], ["F", "16j", 0.193, 0.0257, 0.126]], "relaxed_in": "r²SCAN", "starting_structure": "a calculated one from the Alexandria database"}, "values": {"refractive_index_at_long_wavelengths": 1.7, "electronic_permittivity": 2.9, "refractive_index_at_589_nm": 1.76, "refractive_index_at_589_nm_by_polarisation": {"along a": 1.74, "along b": 1.78, "along c": 1.75}, "birefringence_at_long_wavelengths": 0.022, "birefringence_at_589_nm": 0.037, "abbe_number": 15, "onset_of_direct_absorption_at_1_per_μm_eV": 3.24, "onset_above_band_gap_eV": 0.11, "onset_of_direct_absorption_at_10_per_μm_eV": 3.78, "direct_absorption_at_589_nm_per_μm": 0, "efficiency_of_an_ideal_solar_cell_0.5_μm_thick_by_direct_absorption_percent": 2.4}, "ground_state": {"method": "r²SCAN", "program": "dft", "energy_above_hull_meV_per_atom": 12, "magnetic_order": "antiferromagnetic"}, "notes_on_the_results": {"notes": ["Every transition is moved up by 1.65 eV, which makes the least direct gap 3.13 eV, as in HSE06. That is also its band gap.", "The transition across r²SCAN's least direct gap, at Γ, is forbidden or nearly so: its Kane energy 2|p|²/m is under 0.01 eV. No transition at that point up to 3.0 eV higher has a mean Kane energy of 1 eV.", "Some polarisation reaches 1 per μm at 3.21 eV, and at 3.41 eV all of them do, a spread of 0.21 eV. By axis, it is first reached at 3.24 eV along a, 3.41 eV along b and 3.21 eV along c.", "Up to 10 eV, the mean ε₂, smoothed by 0.1 eV, has peaks of 2.4 at 4.5 eV, 2.7 at 8.1 eV and 2.1 at 9.3 eV.", "Sunlight (AM1.5G) offers 1.2 mA/cm² above the band gap of 3.13 eV, of which a film 500 nm thick on a mirror, with no reflection at its front, absorbs 0.9. With only the radiative loss of a perfect absorber with that gap, a film's efficiency would be 2.4%. That is as uncertain as the absorption near the edge.", "The shift exceeds the gap that it corrects, so the strength of the absorption near the edge is uncertain. Where that absorption is strong, the index is uncertain too, even at long wavelengths. In a magnet one shift for all transitions is crude, and those within an ion's own shell, which colour many such crystals, are missing.", "The remaining notes are on the crystal's structure and ground state.", "Without a U, the gap in r²SCAN of a compound with moments on an open d shell can be several times too narrow."]}, "run_times": {"this_property": ["HSE06 single point with band energies (18 atoms, 3×3×3 k-mesh, bands at 4 k-points, spin-polarised): 48 s on 16 vCPUs (Intel Xeon).", "r²SCAN single point with independent-particle optics (18 atoms, 5×5×5 k-mesh, 167 bands, k·p interpolation between the k-points, spin-polarised): 1.7 min on 16 vCPUs (Intel Xeon).", "r²SCAN single point with independent-particle optics (18 atoms, 5×5×5 k-mesh, 1 k-point for the optics, 45 empty bands, spin-polarised): 53 s on 16 vCPUs (Intel Xeon).", "Together these used 54 vCPU-minutes."]}}